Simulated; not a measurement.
{"formula": "Ag2InGa", "space_group": "R3m", "property": "optical response and colour of a metal", "method": {"name": "r²SCAN", "program": "dft", "known_error": "In our tests on 21 metals, its reflectance near 633 nm missed the measured one by 4 percentage points in the median, but by 19 to 28 in copper, TiN and AuAl₂, and in an earlier test by 38 in VN."}, "notes": ["The spectrum is that of independent particles, without local fields or spin–orbit coupling. The free electrons' damping isn't calculated, but taken as 0.1 eV. The transitions between bands are smeared by 0.1 eV, and their lifetimes, which would smooth peaks and dips, are left out.", "A reflectance is a flat surface's at normal incidence, and the colour is that of its mirror reflection in daylight. They and ε are means over polarisations. The film is free-standing and has that mean ε, and the sunlight is AM1.5G. The sphere is far smaller than the wavelength, and a value for a range is a mean over photon energy.", "r²SCAN puts the filled d bands of Ag too high, so any transitions from them begin too low, in a true metal by some tenths of an eV.", "The lowest plasmon is taken as the first energy at which ε₁ rises through zero with an ε₂ under 2, or under 5 if that zero is sharp. The strongest peak of energy loss can lie far higher. Over 8 eV ε₁ often grazes zero, so the plasmon can be many eV wide, and another zero could have counted. Its energy hasn't been tested against measurement."], "values": {"unscreened_plasma_energy_of_free_electrons_eV": 8.32, "least_unscreened_plasma_energy_over_polarisations_eV": 7.48, "polarisation_of_plasmon_and_onset": "across c", "lowest_plasmon_eV": 10.25, "interband_onset_eV": null, "reflectance_percent": {"450 nm": 80, "550 nm": 78, "633 nm": 80, "650 nm": 80}, "permittivity_at_633_nm": {"ε1": -23, "ε2": 16}, "interband_ε2": {"0.5 eV": 84, "0.75 eV": 61, "1 eV": 42, "1.25 eV": 30, "1.5 eV": 22, "2 eV": 15, "3 eV": 6.9, "5 eV": 3.0}, "plasmonic_quality_−ε1/ε2_at_633_nm": 1.4, "colour_CIELAB": {"L*": 91, "a*": 1, "b*": -1, "C*": 2}, "sunlight_absorbed_by_an_opaque_piece_percent": 17, "daylight_through_a_10_nm_film_percent": 20, "width_of_hyperbolic_range_eV": 0.0, "absorption_of_a_small_sphere_in_water_um2_per_um3": {"400 to 700 nm": 8.4, "700 to 1350 nm": 2.2}, "mean_interband_ε2_from_800_to_2500_nm": 45}, "structure": {"cell": {"a": 3.105, "c": 27.173}, "sites": [["Ag", "3a", 0, 0, 0], ["Ag", "3a", 0, 0, 0.1765], ["In", "3a", 0, 0, 0.4217], ["Ga", "3a", 0, 0, 0.5883]], "relaxed_in": "r²SCAN", "starting_structure": "a calculated one from the Alexandria database"}, "ground_state": {"method": "r²SCAN", "program": "dft", "energy_above_hull_meV_per_atom": 91, "magnetic_order": "none"}, "notes_on_the_results": {"notes": ["The free electrons' plasma energy is 8.32 eV (8.7 across c and 7.5 along c). The plasmon is given for light polarised across c, where the crystal conducts best. With the transitions between bands, the lowest plasmon lies at 10.25 eV, where that polarisation's ε₁ rises through zero and ε₂, with the free electrons' part, is 1.1.", "For light polarised across c, the ε₂ of the transitions between bands is already over 1 at 0.3 eV, the lowest energy that is looked at, so no onset is given. A clear window, in which it stays under 1 just above the plasmon, is looked for only where the plasmon lies under 5 eV.", "At 633 nm, by axis, ε is −30 + 13i across c and −9.0 + 23i along c. Depending on the polarisation, it reflects 87% across c and 64% along c, a contrast of 23 points.", "The absorption of a small sphere of it in water has no strong, clear peak between 0.5 and 5 eV, but rises to 185 μm² per μm³ by 5 eV. The sphere's plasmon needs ε₁ near −3.5 and a small ε₂."]}, "run_times": {"this_property": ["r²SCAN single point with independent-particle optics (4 atoms, 784 k-points, 56 bands, k·p interpolation between the k-points): 70 s on 4 vCPUs (AMD EPYC)."]}}